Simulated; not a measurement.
{"formula": "Hf2Mn", "space_group": "Cmcm", "property": "orbital make-up of the electronic states", "method": {"name": "r²SCAN, with Löwdin's projections of the states", "program": "our DFT code", "known_error": "In our tests on 61 crystals, our DFT code and VASP agreed within 0.05 eV on a centre and 1 point on a share nine times in ten, but another choice of orbitals often changes a share by 10 to 60% of itself, and typically moves a centre by 0.1 eV, or by 0.3 for an early metal's d and 0.7 for a metal's p."}, "notes": ["Our DFT code projects the states on free atoms' orbitals, made orthogonal by Löwdin's method, and our own script averages over energy, so counts and shares are approximate.", "A shell's centre is the mean energy of the middle 80% of its filled states, over all its element's atoms, and its marks are the means around their 10% and 90% points. Its count includes its share of the bonds, so a formally empty shell has one too.", "Energies are from the Fermi level, and states are counted down to −12 eV, or −17 for Hf 5d. A shell may have gaps between its marks, so its centre is a mean and needn't be a level. Weight in a distant band can pull a mark far out, and the centre too.", "Densities of states are of both spins, and are converged to about 5%, except beside narrow peaks and in dips. Those at the Fermi level are averaged over about 0.1 eV, so beside a steep edge they take in its tail.", "The rest of the states lies in shells that aren't named, such as most elements' outer s, or in no orbital, as between the atoms. Most metals' empty p shells aren't projected on, so their neighbours' counts and shares take in part of that weight.", "These states are calculated without spin–orbit coupling, which would split Hf 5d.", "The remaining notes are on the crystal's structure and ground state.", "r²SCAN can give a metal moments that are too large, or that the real one lacks, and can choose the wrong order.", "r²SCAN's large moments on Mn made several metals' volumes over 5% too large in our tests."], "caution": "The crystal's structure or ground state is in some doubt; see the notes after the results.", "structure": {"cell": {"a": 3.12, "b": 15.783, "c": 4.805}, "sites": [["Hf", "4c", 0, 0.0983, 0.25], ["Hf", "4c", 0, 0.7799, 0.25], ["Mn", "4c", 0, 0.4463, 0.25]], "relaxed_in": "r²SCAN", "starting_structure": "a guess, made by putting other elements into a known structure and scaling its cell"}, "values": {"filled_shells": {"Hf 5d": {"electrons_per_atom": 3.2, "centre_eV": -1.82, "lower_mark_eV": -3.8, "upper_mark_eV": -0.4}, "Mn 3d": {"electrons_per_atom": 5.5, "centre_eV": -2.83, "lower_mark_eV": -3.9, "upper_mark_eV": -1.0}}, "states_at_the_fermi_level_per_eV_per_atom": 0.61, "mean_states_per_eV_per_atom_in_ranges_from_the_fermi_level": {"−1.5 to 0 eV": 0.97, "−0.3 to 0 eV": 0.64, "0 to 0.3 eV": 0.79, "0 to 1.5 eV": 1.09}, "shares_at_the_fermi_level_percent": {"Hf 5d": 65, "Mn 3d": 19, "the rest": 16}, "states_at_the_fermi_level_per_eV_per_atom_of_its_element": {"Hf 5d": 0.6, "Mn 3d": 0.34}}, "ground_state": {"method": "r²SCAN", "program": "our DFT code", "energy_above_hull_meV_per_atom": 92, "magnetic_order": "ferromagnetic", "kind_of_order_is_decided_in_this_method": false}, "notes_on_the_results": {"notes": ["Within 1.5 eV of the Fermi level the density of states, per eV and atom and averaged over about 0.1 eV, is highest (1.53) at +1.05 eV. Within 1.5 eV of the Fermi level it is lowest (0.59) at −0.05 eV.", "The remaining notes are on the crystal's structure and ground state.", "The crystal's relaxation moved far from the starting structure.", "Another structure of this formula, one from the Materials Project in space group Fd-3m, lies 55 meV per atom below the crystal.", "The magnetic order is undecided, since the lowest states are too close to rank with confidence."]}, "run_times": {"this_property": ["Our DFT code, r²SCAN single point with density of states (6 atoms, 1,152 k-points, 6,174-point k-mesh for the density of states, spin-polarised): 4.0 min on 16 vCPUs (Intel Xeon)."]}}